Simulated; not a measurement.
{"formula": "Zr6NiIr5", "space_group": "Immm", "property": "Bader charges", "method": {"name": "r²SCAN, with Bader's analysis of the density", "program": "our DFT code", "known_error": "In our tests on over 100 crystals, our DFT code's and VASP's mean charges of an element differed by 0.01 e in the median, and by about 0.3 e at most, in perchlorates, where our DFT code's match a calculation with all the electrons."}, "notes": ["Sites are numbered by element in the order of the structure's list, and are given only where an element's atoms differ by 0.05 e or more.", "A Bader charge is not an oxidation state: in a salt it's usually smaller, and in an alloy it also counts how the atoms share the space.", "Our own script averages the atoms' charges, and gives any maximum of the density on a bond between two like atoms of a non-metal or metalloid to those atoms.", "Electrons between the atoms, as in an electride, count as an atom's unless the density has a maximum there.", "The values leave out spin–orbit coupling."], "structure": {"cell": {"a": 4.559, "b": 6.723, "c": 13.781}, "sites": [["Zr", "4g", 0, 0.2404, 0], ["Zr", "8l", 0, 0.256, 0.3356], ["Ni", "2b", 0, 0.5, 0.5], ["Ir", "2c", 0.5, 0.5, 0], ["Ir", "4i", 0, 0, 0.1779], ["Ir", "4j", 0.5, 0, 0.3402]], "relaxed_in": "r²SCAN", "starting_structure": "a calculated one from the Alexandria database"}, "values": {"mean_charges_e": {"Zr": 1.67, "Ni": -1.06, "Ir": -1.79}, "charges_of_unlike_sites_e": {"Zr1": 1.63, "Zr2": 1.69, "Ir1": -1.81, "Ir2": -1.92, "Ir3": -1.66}, "mean_basin_volumes_Å3": {"Zr": 12.9, "Ni": 17.1, "Ir": 23.3}}, "ground_state": {"method": "r²SCAN", "program": "our DFT code", "energy_above_hull_meV_per_atom": 99, "magnetic_order": "none"}, "notes_on_the_results": {"notes": ["The remaining notes are on the crystal's structure and ground state.", "The crystal's relaxation began in space group C2/m with 12 atoms in the primitive cell, and ended within 0.03 Å of the higher symmetry of space group Immm."]}, "run_times": {"this_property": ["Our DFT code, r²SCAN single point with Bader charges (12 atoms, 432 k-points): 36 s on 16 vCPUs (Intel Xeon)."]}}